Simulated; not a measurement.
{"formula": "SrLaIn", "space_group": "P6_3/mmc", "property": "optical response and colour of a metal", "method": {"name": "r²SCAN", "program": "dft", "known_error": "In our tests on 21 metals, its reflectance near 633 nm missed the measured one by 4 percentage points in the median, but by 19 to 28 in copper, TiN and AuAl₂, and in an earlier test by 38 in VN."}, "notes": ["The spectrum is that of independent particles, without local fields or spin–orbit coupling. The free electrons' damping isn't calculated, but taken as 0.1 eV. The transitions between bands are smeared by 0.1 eV, and their lifetimes, which would smooth peaks and dips, are left out.", "A reflectance is a flat surface's at normal incidence, and the colour is that of its mirror reflection in daylight. They and ε are means over polarisations. The film is free-standing and has that mean ε, and the sunlight is AM1.5G. The sphere is far smaller than the wavelength, and a value for a range is a mean over photon energy.", "r²SCAN misplaces the f levels of La, so the transitions from or to them are unreliable."], "caution": "Some of these results are doubtful; see the notes after them.", "values": {"unscreened_plasma_energy_of_free_electrons_eV": null, "polarisation_of_plasmon_and_onset": "none, as they are those of the mean ε", "lowest_plasmon_eV": null, "interband_onset_eV": null, "reflectance_percent": {"450 nm": 48, "550 nm": 54, "633 nm": 59, "650 nm": 58}, "permittivity_at_633_nm": {"ε1": -4.8, "ε2": 20}, "interband_ε2": {"0.5 eV": 30, "0.75 eV": 28, "1 eV": 27, "1.25 eV": 34, "1.5 eV": 28, "2 eV": 19, "3 eV": 9.6, "5 eV": 7.7}, "plasmonic_quality_−ε1/ε2_at_633_nm": 0.23, "colour_CIELAB": {"L*": 79, "a*": 0, "b*": 7, "C*": 7}, "sunlight_absorbed_by_an_opaque_piece_percent": 45, "daylight_through_a_10_nm_film_percent": 29, "width_of_hyperbolic_range_eV": 0.0, "absorption_of_a_small_sphere_in_water_um2_per_um3": {"400 to 700 nm": 21, "700 to 1350 nm": 4.6}, "mean_interband_ε2_from_800_to_2500_nm": 30}, "structure": {"cell": {"a": 5.702, "c": 7.397}, "sites": [["Sr", "2a", 0, 0, 0], ["La", "2c", "1/3", "2/3", 0.25], ["In", "2d", "1/3", "2/3", 0.75]], "relaxed_in": "r²SCAN", "starting_structure": "a calculated one from the Alexandria database"}, "ground_state": {"method": "r²SCAN", "program": "dft", "energy_above_hull_meV_per_atom": 0, "magnetic_order": "none"}, "notes_on_the_results": {"notes": ["In this method it is a semimetal, whose few free carriers depend on how the Fermi level is smeared. Their plasma energy comes out about 1.0 eV (1.0 across c and 1.1 along c), which is too rough to count as a value, and the plasmon gets none either.", "Up to 8 eV, the mean ε₂ of the transitions between bands has local peaks of 35 at 1.3 eV and 7.7 at 5.0 eV. It is already over 1 at 0.3 eV, the lowest energy that is looked at, so no onset is given.", "At 633 nm, depending on the polarisation, it reflects 62% across c and 52% along c, a contrast of 9 points by the unrounded values.", "Between 0.5 and 5 eV, a small sphere of it in water absorbs with its most prominent peak at 4.08 eV, where its cross-section for each volume is 96 μm² per μm³ and ε is −2.1 + 3.3i for the polarisation that absorbs most. The sphere's plasmon needs ε₁ near −3.5 and a small ε₂.", "From 1.44 eV to 1.94 eV, ε₁ is negative for one polarisation and positive for another, and that is the widest of several such stretches. But to count as hyperbolic it has to be larger in size than ε₂ in both, and no such range is 0.05 eV wide. Within that stretch it comes nearest at 1.80 eV, where ε is −3.8 + 26i across c and 2.7 + 18i along c.", "The remaining notes are on the crystal's structure and ground state.", "The ground state's bands, in r²SCAN, touch or overlap only slightly, and that functional can close a real gap."]}, "run_times": {"this_property": ["r²SCAN single point with independent-particle optics (6 atoms, 384 k-points, 90 empty bands, k·p interpolation between the k-points): 26 min on 4 vCPUs (AMD EPYC)."]}}